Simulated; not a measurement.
{"fragment": "PH2", "formula": "PH2", "face": "CoSi₂(111)", "about": "Part of a network of reactions for the thermal atomic layer deposition of CoSi2 on itself. The slab was cut from the crystal at rev-vdW-DF2's lattice (a = 5.349 Å), and is 10.7 Å thick, with its lowest 50% of atoms held and Si outermost. In rev-vdW-DF2 it had the lowest surface energy of 18 endings of 9 low-index faces that aren't polar, each in its smallest cell, at chemical potentials midway between those of the film's equilibria with its two neighbouring solids. In rev-vdW-DF2's tests of this slab with Cl, CO and an adatom, a finer k-mesh than the energies' moved an energy of adsorption by up to 0.02 eV (1.6%), a wider cell (where the site was the same) by 0.01 eV (1.2%), and more held layers by 0.09 eV (7.5%), where the percentages are of those energies' mean size.", "method": "Plane-wave PAW DFT. rev-vdW-DF2 made the structures and vibrations, from starts that learned potentials proposed, and r²SCAN+rVV10, optB88-vdW and RPBE are single points on those structures. optB88-vdW is close kin to rev-vdW-DF2, so their agreement shows little, and RPBE has no dispersion, so it binds large fragments too weakly. A star marks what is adsorbed. Each fragment is alone in its cell on a clean face, where a film that grows is crowded and rough. Energies are electronic, with no zero-point energy unless they say so. The slab is Co36Si72, with its lowest 54 atoms held, in a cell of 1.12 nm² by 27.5 Å, with a dipole correction. Its k-mesh is 2×2 shifted for structures and 3×3 shifted for energies, which are extrapolated from a Gaussian smearing of 0.2 eV. Each energy had a search for lower electronic states. rev-vdW-DF2's also tested for a magnet, and the other methods have spin only where it found one. Free molecules and solids were relaxed in rev-vdW-DF2 too, in cells and meshes of their own, and each method has one cutoff for them and the slab. Atoms count as bonded within 1.22 times the sum of their covalent radii plus 0.1 Å, and hollows of different stacking aren't told apart. Wavenumbers are with the slab held still, so by the reduced mass the stretch of a bond to one of its atoms is too low, by up to about half where that atom is much the lighter.", "search": "The learned potential PET-MAD relaxed 32 starts, which were made by docking it at random sites. It then tried 16 changes to the lowest. Another learned potential relaxed 96 more starts. DFT relaxed 2 of the proposed structures.", "known_errors": ["Against 9 binding energies of H, O and small molecules on Ru, Rh and Ir, derived from measurements, the mean absolute error was 0.33 eV (29% of the mean size) in rev-vdW-DF2, 0.49 (43%) in r²SCAN+rVV10, 0.33 (29%) in optB88-vdW and 0.29 (25%) in RPBE. In rev-vdW-DF2, all of them were too strong. RPBE's error is mostly that of NH₃ and two alkanes, which it binds too weakly or not at all. In rev-vdW-DF2, 7 differences between them of over 0.2 eV (0.61 on average) were 25% off, and 100% had the right sign. So rev-vdW-DF2 missed our pass mark (0.2 eV and 25%, with differences under 50% off and 85% right in sign). Trends between faces are barely tested. No measured case had a halogen, a precursor or a large ligand, or was on Mo or a compound.", "A random 75 early fragments were searched again, about three times as hard and from another seed. In rev-vdW-DF2 that found a state over 0.1 eV lower (3% of a mean formation energy) in 6 of them, by at most 0.8 eV. The larger ones among them had had about 50 to 65 starts on PET-MAD, where later ones have 112."], "formation_energy_eV": {"reaction": "PH3(g) → PH2* + 0.5 H2(g)", "rev-vdW-DF2": -1.05, "r²SCAN+rVV10": -1.33, "optB88-vdW": -0.96, "RPBE": -0.59, "range": "0.74 eV, 75% of their mean size (0.37 eV without RPBE)", "signs": "agree"}, "in_rev-vdW-DF2": {"bonded": "P to 1 Co and 1 Si", "bonds_to_the_slab_Å": {"P1–Co(s)": [2.18], "P1–Si(s)": [2.24]}, "own_bonds_Å": {"P1–H2": 1.42, "P1–H3": 1.42}, "bader_charge_e": -0.35, "bader_charges_e": {"P1": 0.51, "H2": -0.43, "H3": -0.43}, "work_function_eV": {"clean": 5.15, "with_it": 4.66}, "d_band_centre_of_the_bonded_atoms_when_clean_eV": -1.26, "largest_move_of_a_slab_atom_Å": 0.2, "wavenumbers_cm-1": "92 223 323 463 467 571 1043 2319 2344", "structure_Å": "P1 0.00 0.00 1.56; H2 -0.58 -0.95 2.44; H3 0.53 0.98 2.45; Co(s) -0.63 0.37 -0.50; Si(s) 1.44 -0.83 0.06"}, "run_times": ["a search for a fragment's poses with the learned potential PET-MAD (111 atoms): 239 s on 16 vCPUs (Intel Xeon).", "relaxations with a learned potential, and not DFT (111 atoms): 6 s on one shared H100.", "rev-vdW-DF2 relaxation of a slab, 3 runs (108 to 111 atoms): 32 to 282 s each on 16 vCPUs (AMD EPYC, Intel Xeon).", "rev-vdW-DF2 single point on a slab, with a search for lower electronic states, 3 runs (108 to 111 atoms): 19 to 245 s each on 16 vCPUs (AMD EPYC).", "r²SCAN+rVV10 single point on a slab, with a search for lower electronic states, 2 runs (108 to 111 atoms): 115 to 162 s each on 16 vCPUs (AMD EPYC).", "optB88-vdW single point on a slab, with a search for lower electronic states, 2 runs (108 to 111 atoms): 42 to 45 s each on 16 vCPUs (AMD EPYC).", "RPBE single point on a slab, with a search for lower electronic states, 2 runs (108 to 111 atoms): 34 to 42 s each on 16 vCPUs (AMD EPYC).", "rev-vdW-DF2 force constants of an adsorbate by finite differences in the DFT code (111 atoms): 257 s on 16 vCPUs (AMD EPYC)."]}